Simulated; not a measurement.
{"formula": "CmTiO3", "space_group": "Pnma", "property": "orbital make-up of the electronic states", "method": {"name": "r²SCAN+U (U = 1.4 eV on Ti), with Löwdin's projections of the states", "program": "our DFT code", "known_error": "In our tests on eleven compounds of Cr to Ni, VASP's U, which acts on other orbitals than our DFT code's, gave the d states 1 to 9 points more of the valence edge, in one made the lowest empty state another band's, and moved the d states' centre up by up to 0.4 eV and the anion's p down by up to 0.6 in the five where those were compared, while another choice of orbitals often changes a share by 10 to 60% of itself."}, "notes": ["Our DFT code projects the states on free atoms' orbitals, made orthogonal by Löwdin's method, and our own script averages over energy, so counts and shares are approximate.", "A shell's centre is the mean energy of the middle 80% of its filled states, over all its element's atoms, and its marks are the means around their 10% and 90% points. Its count includes its share of the bonds, so a formally empty shell has one too.", "What a shell has below the lowest energy that is counted, as in the 2s bands of N, O and F, is left out, so its count can be short.", "Energies are from the valence-band top, and states are counted down to −12 eV. A shell may have gaps between its marks, so its centre is a mean and needn't be a level. Weight in a distant band can pull a mark far out, and the centre too.", "The U lowers the filled states of the shell that it acts on and raises the empty ones, so these figures depend on its size.", "In reality the 5f states of Cm are much changed by spin–orbit coupling and by correlation, which are left out, so their figures are only a rough guide.", "The shares of the highest filled and the lowest empty state are means over any states that are degenerate with them. Those within 0.3 eV can differ, since a flatter band nearby can outweigh that state.", "The rest of the states lies in shells that aren't named, such as most elements' outer s, or in no orbital, as between the atoms. Most metals' empty p shells aren't projected on, so their neighbours' counts and shares take in part of that weight.", "The d shell of Cm is wide enough to take in part of the neighbours' states, so its weight in the filled states can be too high.", "The remaining notes are on the crystal's structure and ground state.", "Nearly all the compounds of Cm from which the hull is built are copies of like elements' compounds, so a missing competing phase is likelier than usual.", "In our tests on oxides, the gap in r²SCAN with a U missed measured ones by 0.5 eV on average, and was about as often too wide as too narrow.", "r²SCAN+U can choose the wrong magnetic order, or give one to a crystal that really has none."], "caution": "The crystal's structure or ground state is in some doubt; see the notes after the results.", "values": {"filled_shells": {"Cm 6d": {"electrons_per_atom": 1.2, "centre_eV": -5.49, "lower_mark_eV": -6.8, "upper_mark_eV": -3.5}, "Cm 5f": {"electrons_per_atom": 7.1, "centre_eV": -2.93, "lower_mark_eV": -4.4, "upper_mark_eV": -2.4}, "Ti 3d": {"electrons_per_atom": 2.1, "centre_eV": -3.68, "lower_mark_eV": -6.5, "upper_mark_eV": -0.2}, "O 2p": {"electrons_per_atom": 4.9, "centre_eV": -5.01, "lower_mark_eV": -6.5, "upper_mark_eV": -3.3}}, "shares_within_0.3_eV_of_the_valence_band_top_percent": {"Ti 3d": 74, "O 2p": 16, "Cm 5f": 5, "Cm 6d": 3, "the rest": 2}, "shares_within_0.3_eV_of_the_conduction_band_bottom_percent": {"Ti 3d": 75, "Cm 5f": 14, "O 2p": 7, "Cm 6d": 3, "the rest": 1}, "shares_of_the_highest_filled_state_percent": {"Ti 3d": 72, "O 2p": 15, "Cm 5f": 8, "Cm 6d": 3, "the rest": 2}, "shares_of_the_lowest_empty_state_percent": {"Ti 3d": 92, "Cm 5f": 4, "O 2p": 2, "Cm 6d": 1, "the rest": 1}, "other_spins_edge_below_the_valence_band_top_eV": 2.11, "other_spins_edge_above_the_conduction_band_bottom_eV": 0.54, "top_and_bottom_have_opposite_spins": false}, "structure": {"cell": {"a": 5.754, "b": 7.729, "c": 5.466}, "sites": [["Cm", "4c", 0.0705, 0.25, 0.4798], ["Ti", "4a", 0, 0, 0], ["O", "4c", 0.4743, 0.25, 0.6059], ["O", "8d", 0.1955, 0.5517, 0.6979]], "relaxed_in": "r²SCAN+U (U = 1.4 eV on Ti)", "starting_structure": "a guess, made by putting other elements into another crystal's structure, with its cell estimated from like compounds, by learned potentials and a fit to DFT's volumes"}, "ground_state": {"method": "r²SCAN+U", "program": "our DFT code", "energy_above_hull_meV_per_atom": 0, "magnetic_order": "ferrimagnetic"}, "notes_on_the_results": {"notes": ["The remaining notes are on the crystal's structure and ground state.", "The lowest calculated mixture of competing phases rests on the fitted energy of Ti, with which that metal's compounds are usually off by 0.1 eV for each of its atoms, and seldom by over 0.3. Alloys and other metal-rich compounds of Ti are left out in r²SCAN+U, and one of them might lower the mixture.", "The electrons with a U may settle in several states, and this is the lowest that a search found in this cell."]}, "run_times": {"this_property": ["Our DFT code, r²SCAN+U single point with density of states (20 atoms, 100 k-points, 700-point k-mesh for the density of states, spin-polarised): 1.8 min on 16 vCPUs (Intel Xeon)."]}}